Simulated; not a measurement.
{"formula": "RhPd4Pt15", "space_group": "P4/mmm", "property": "electric field gradients and quadrupole couplings", "method": {"name": "r²SCAN", "program": "dft", "known_error": "In our tests on 74 crystals, none a known magnet or with a U, 83 quadrupole couplings lay typically 10% from the measured ones, but small ones can be far off, and in four salts with nearly degenerate d orbitals Fe's Mössbauer splittings were mostly 1.6 to 3 times too large."}, "notes": ["Spin–orbit coupling is left out, which can move the gradients at and beside Pt. In our tests it moved some heavy elements' by next to nothing, and Bi's in Bi₂Se₃ by over half.", "The gradients are those of the magnetic state, whose order, uneven filling of the orbitals or slight distortion can give a site a gradient or an asymmetry that the structure's symmetry forbids.", "The remaining notes are on the crystal's structure and ground state.", "The magnetic orders were compared without spin–orbit coupling, which is strong on Rh, and can change which is lowest.", "r²SCAN can give a metal moments that are too large, or that the real one lacks, and can choose the wrong order."], "caution": "Some of these results are doubtful; see the notes after them.", "values": {"sites": null}, "structure": {"cell": {"a": 3.924, "c": 19.674}, "sites": [["Rh", "1a", 0, 0, 0], ["Pd", "2g", 0, 0, 0.1992], ["Pd", "2g", 0, 0, 0.4], ["Pt", "1c", 0.5, 0.5, 0], ["Pt", "2e", 0, 0.5, 0.5], ["Pt", "2h", 0.5, 0.5, 0.1995], ["Pt", "2h", 0.5, 0.5, 0.3999], ["Pt", "4i", 0, 0.5, 0.0986], ["Pt", "4i", 0, 0.5, 0.2999]], "relaxed_in": "r²SCAN", "starting_structure": "a calculated one from the Alexandria database"}, "ground_state": {"method": "r²SCAN", "program": "dft", "energy_above_hull_meV_per_atom": 3, "magnetic_order": "ferromagnetic"}, "notes_on_the_results": {"notes": ["The gradients are for atoms at rest. Vzz is the tensor's principal value of largest size, in 10²¹ V/m², and η its asymmetry. A site's number counts its element's sites in the structure's order. None is given as a value, since a gradient at Pt didn't settle.", "At Pt1, Vzz = −0.93 along c and η = 0. A coarser mesh of k-points changes it by 11%.", "The gradient at Pt2 didn't settle, since its Vzz of about +0.41 changes by 0.14 on a coarser mesh of k-points.", "The gradient at Pt3 didn't settle, since its Vzz of about +0.71 changes by 0.31 on a coarser mesh of k-points.", "At Pt4, Vzz = +1.06 along c and η = 0. A coarser mesh of k-points changes it by 19%.", "The gradient at Pt5 didn't settle, since its Vzz of about −0.34 changes by 0.19 on a coarser mesh of k-points.", "At Pt6, Vzz = +1.03 at right angles to c and η = 0.13. A coarser mesh of k-points changes it by 10%.", "By Löwdin's projections, Pt1's d orbitals hold 8.90 electrons, and dxy + dx²−y² − (dxz + dyz)/2 − dz² is +0.02, with z along the axis of Vzz; Pt4's d orbitals hold 8.94 electrons, and dxy + dx²−y² − (dxz + dyz)/2 − dz² is +0.06, with z along the axis of Vzz; Pt6's d orbitals hold 8.95 electrons, and dxy + dx²−y² − (dxz + dyz)/2 − dz² is +0.07, with z along the axis of Vzz. These counts move charge from anions to cations, so they compare only between sites with like neighbours, and to about 0.03 electron. A positive imbalance makes Vzz more positive, but uneven p orbitals, which aren't counted, often outweigh it.", "Vzz at other sites: Rh −0.88, Pd1 −0.52, Pd2 +0.10. Vzz at Pd2 is unsure, since it changes much with the k-points.", "At another element's site that isn't called unsure, a coarser mesh of k-points may change the gradient by up to a quarter, or by 0.04 × 10²¹ V/m² where it is small.", "The remaining notes are on the crystal's structure and ground state.", "Spin–orbit coupling takes the ground state's largest spin moment from 1.19 to 0.75 μB."]}, "run_times": {"this_property": ["r²SCAN single point with electric field gradients, 2 runs (20 atoms, spin-polarised, 800 eV cutoff): 2.2 min (324 k-points) and 8.2 min (676 k-points) on 16 vCPUs (Intel Xeon).", "r²SCAN single point (20 atoms, 784 k-points, spin-polarised): 3.0 min on 16 vCPUs (Intel Xeon).", "Together these used 3.6 vCPU-hours."]}}